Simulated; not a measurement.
{"formula": "Ca2Ag2Au3", "space_group": "C2/m", "property": "optical response and colour of a metal", "method": {"name": "r²SCAN", "program": "dft", "known_error": "In our tests on 21 metals, its reflectance near 633 nm missed the measured one by 4 percentage points in the median, but by 19 to 28 in copper, TiN and AuAl₂, and in an earlier test by 38 in VN."}, "notes": ["The spectrum is that of independent particles, without local fields or spin–orbit coupling. The free electrons' damping isn't calculated, but taken as 0.1 eV. The transitions between bands are smeared by 0.1 eV, and their lifetimes, which would smooth peaks and dips, are left out.", "A reflectance is a flat surface's at normal incidence, and the colour is that of its mirror reflection in daylight. They and ε are means over polarisations. The film is free-standing and has that mean ε, and the sunlight is AM1.5G. The sphere is far smaller than the wavelength, and a value for a range is a mean over photon energy.", "r²SCAN puts the filled d bands of Ag and Au too high, so any transitions from them begin too low, in a true metal by some tenths of an eV.", "The lowest plasmon is taken as the first energy at which ε₁ rises through zero with an ε₂ under 2, or under 5 if that zero is sharp. The strongest peak of energy loss can lie far higher."], "values": {"unscreened_plasma_energy_of_free_electrons_eV": 5.05, "least_unscreened_plasma_energy_over_polarisations_eV": 4.13, "polarisation_of_plasmon_and_onset": "in the direction in which the crystal conducts best", "lowest_plasmon_eV": 7.72, "interband_onset_eV": null, "reflectance_percent": {"450 nm": 60, "550 nm": 68, "633 nm": 70, "650 nm": 71}, "permittivity_at_633_nm": {"ε1": -12, "ε2": 11}, "interband_ε2": {"0.5 eV": 69, "0.75 eV": 48, "1 eV": 31, "1.25 eV": 27, "1.5 eV": 21, "2 eV": 10, "3 eV": 4.1, "5 eV": 4.8}, "plasmonic_quality_−ε1/ε2_at_633_nm": 1.1, "colour_CIELAB": {"L*": 86, "a*": -2, "b*": 8, "C*": 8}, "sunlight_absorbed_by_an_opaque_piece_percent": 31, "daylight_through_a_10_nm_film_percent": 40, "width_of_hyperbolic_range_eV": 0.0, "absorption_of_a_small_sphere_in_water_um2_per_um3": {"400 to 700 nm": 34, "700 to 1350 nm": 4.6}, "mean_interband_ε2_from_800_to_2500_nm": 37}, "structure": {"cell": {"a": 10.104, "b": 4.439, "c": 7.108, "beta": 108.58}, "sites": [["Ca", "4i", 0.3647, 0, 0.2237], ["Ag", "4i", 0.1158, 0, 0.4331], ["Au", "2a", 0, 0, 0], ["Au", "4i", 0.3406, 0, 0.787]], "relaxed_in": "r²SCAN", "starting_structure": "a calculated one from the Alexandria database"}, "ground_state": {"method": "r²SCAN", "program": "dft", "energy_above_hull_meV_per_atom": 36, "magnetic_order": "none"}, "notes_on_the_results": {"notes": ["The free electrons' plasma energy is 5.05 eV (5.8 at 40° from c, 5.1 along b and 4.1 at 21° from a). The plasmon is given for light polarised in the direction in which the crystal conducts best. With the transitions between bands, the lowest plasmon lies at 7.72 eV, where that polarisation's ε₁ rises through zero and ε₂, with the free electrons' part, is 1.6.", "Up to 8 eV, the mean ε₂ of the transitions between bands has a local peak of 4.9 at 5.2 eV. For light polarised in the direction in which the crystal conducts best, the ε₂ of the transitions between bands is already over 1 at 0.3 eV, the lowest energy that is looked at, so no onset is given. A clear window, in which it stays under 1 just above the plasmon, is looked for only where the plasmon lies under 5 eV.", "At 633 nm, by axis, ε is −18 + 7.5i at 43° from c, −14 + 13i along b and −4.2 + 12i at 24° from a. Depending on the polarisation, the reflectance runs from 54 to 84%, a contrast of 30 points.", "Between 0.5 and 5 eV, a small sphere of it in water absorbs with its most prominent peak at 3.02 eV, where its cross-section for each volume is 73 μm² per μm³ and ε is −3.2 + 3.5i for the polarisation that absorbs most. The sphere's plasmon needs ε₁ near −3.5 and a small ε₂.", "From 3.29 eV to 6.05 eV, ε₁ is negative for one polarisation and positive for another, and that is the widest of several such stretches. But to count as hyperbolic it has to be larger in size than ε₂ in both, and no such range is 0.05 eV wide. Within that stretch it comes nearest at 3.64 eV, where ε is −1.6 + 4.7i along b and 1.7 + 3.6i at 27° from a."]}, "run_times": {"this_property": ["r²SCAN single point with independent-particle optics (7 atoms, 450 k-points, 225-point k-mesh for the optics, 113 bands, k·p interpolation between the k-points): 1.9 min on 4 vCPUs (AMD EPYC)."]}}